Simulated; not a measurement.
{"material": "amorphous Hf₂Lu₂O₇ on 4H-SiC", "family": "amorphous insulators on GaN and silicon carbide", "design": {"channel": "4H-SiC", "host": "Hf", "guest": "Lu", "share": 0.5, "nitrogen": 0}, "what": "one periodic stack of amorphous Hf₂Lu₂O₇ and 4H-SiC(0001), with two interfaces", "formula": "Hf16Lu16C120H24O68Si120", "method": "Quenched from the melt with the learned potential PET-MAD, and partly relaxed in r²SCAN with the channel's inner planes held. The barriers use this stack's line-up, HSE06 edges for the channel, and dielectric-dependent PBE0 edges for the vibrating glass. The channel is two mirrored halves, whose backs are capped with hydrogen and face each other across a gap.", "check_against_measurements": {"summary": "Barriers for holes were compared with 18 photoemission values from three groups, mostly of simple oxides on GaN. A change of insulator within one group's values was 0.63 eV off, against 1.03 eV for predicting no change, but among the metal oxides alone it was hardly better than predicting no change. Barriers for electrons failed the same check (1.6 eV off, no better than no change), and oxynitrides, the interface's own dipole and the other properties are unchecked.", "properties": {"barrier for holes": {"bar": "missed, with an error in a change of 0.63 eV, where 0.5 was allowed and predicting no change gives 1.03", "least_change_taken_as_resolved": "0.65 eV"}}, "failed": {"barrier for electrons": "an error in a change of 1.63 eV, against a bar of 0.50 and 1.60 for predicting no change"}}, "known_limit": "Against 12 measured cases on GaN and SiC, ten of this method's conduction edges were within about 0.8 eV, as often high as low. MgO's was about 3 eV too low, and that of an oxide of Al and Ti 1.5 eV too high. So a change in the barrier for electrons between insulators was no better than predicting none.", "caveats": ["By our own rule, a cell is partly crystallised if its cations' strongest Bragg peak is over half a perfect crystal's. Glassy ones have 0.15 to 0.4 of it, and some lie between.", "The hybrid's gaps of these glasses can miss those of real films by about 2 eV either way. Silica's is 9.9 eV against a measured 8.9 (Afanas'ev and Stesmans, 2000), and MgO's barriers on GaN are 2.3 eV for holes and 0.1 for electrons, against a measured 1.2 and 2.8 (Supardan and colleagues, 2019)."], "against_photoemission": "This very pair wasn't compared. In the check's Al₂Hf₂O₇ on 4H-SiC, the insulator's conduction edge over the channel's valence edge is 0.24 eV below one group's measured value, and the barrier for holes is 1.01 eV above one group's measured value. In the check's HfO₂ on 4H-SiC, the insulator's conduction edge over the channel's valence edge is 0.23 eV above one group's measured value, and the barrier for holes is 0.57 eV above one group's measured value. This design may miss by another amount.", "quench_ps": 13.8, "partly_crystallised": false, "strongest_bragg_peak_of_the_cations": 0.366, "barriers_ev": {"electrons": 0.913, "holes": 1.981}, "r2scan_gap_at_one_k_point_ev": 1.886, "largest_force_left_ev_angstrom": 0.144, "structure_from_learned_potential": {"lattice_angstrom": [[9.228, 5.328, 0.0], [-9.228, 5.328, 0.0], [0.0, 0.0, 44.146]], "sites_fractional": [["Si", 0.0026, 0.5022, 0.6208], ["Si", 0.1664, 0.8325, 0.6192], ["Si", 0.0026, 0.0044, 0.6202], ["Si", 0.1685, 0.3388, 0.6196], ["Si", 0.34, 0.6719, 0.6209], ["Si", 0.3349, 0.1686, 0.6192], ["Si", 0.5021, 0.5013, 0.6209], ["Si", 0.6731, 0.8379, 0.62], ["Si", 0.503, 0.0023, 0.6201], ["Si", 0.6673, 0.3361, 0.621], ["Si", 0.8351, 0.6705, 0.6208], ["Si", 0.8353, 0.1708, 0.6205], ["C", 0.1694, 0.6672, 0.6067], ["C", 0.3343, 0.9999, 0.6063], ["C", 0.1685, 0.1704, 0.6062], ["C", 0.3371, 0.5041, 0.6065], ["C", 0.5051, 0.8371, 0.6064], ["C", 0.5022, 0.3351, 0.6063], ["C", 0.669, 0.6688, 0.6066], ["C", 0.8368, 0.0049, 0.6062], ["C", 0.6679, 0.17, 0.6067], ["C", 0.8354, 0.503, 0.6072], ["C", 0.0011, 0.8357, 0.6064], ["C", 0.0008, 0.3366, 0.6061], ["Si", 0.167, 0.6663, 0.5636], ["Si", 0.3335, 0.9998, 0.5635], ["Si", 0.1667, 0.1673, 0.5635], ["Si", 0.3342, 0.5009, 0.5637], ["Si", 0.5009, 0.8338, 0.5636], ["Si", 0.5005, 0.3337, 0.5636], ["Si", 0.6669, 0.6669, 0.5637], ["Si", 0.8338, 0.001, 0.5635], ["Si", 0.6668, 0.1673, 0.5637], ["Si", 0.8336, 0.5004, 0.5639], ["Si", 0.9998, 0.8336, 0.5635], ["Si", 0.9999, 0.3339, 0.5635], ["C", 0.1667, 0.5, 0.5496], ["C", 0.3333, 0.8333, 0.5496], ["C", 0.1667, 1.0, 0.5496], ["C", 0.3333, 0.3333, 0.5496], ["C", 0.5, 0.6667, 0.5496], ["C", 0.5, 0.1667, 0.5496], ["C", 0.6667, 0.5, 0.5496], ["C", 0.8333, 0.8333, 0.5496], ["C", 0.6667, 1.0, 0.5496], ["C", 0.8333, 0.3333, 0.5496], ["C", 0.0, 0.6667, 0.5496], ["C", 0.0, 0.1667, 0.5496], ["Si", 0.1667, 0.5, 0.5067], ["Si", 0.3333, 0.8333, 0.5067], ["Si", 0.1667, 1.0, 0.5067], ["Si", 0.3333, 0.3333, 0.5067], ["Si", 0.5, 0.6667, 0.5067], ["Si", 0.5, 0.1667, 0.5067], ["Si", 0.6667, 0.5, 0.5067], ["Si", 0.8333, 0.8333, 0.5067], ["Si", 0.6667, 1.0, 0.5067], ["Si", 0.8333, 0.3333, 0.5067], ["Si", 0.0, 0.6667, 0.5067], ["Si", 0.0, 0.1667, 0.5067], ["C", 0.1667, 0.6667, 0.4924], ["C", 0.3333, 0.0, 0.4924], ["C", 0.1667, 0.1667, 0.4924], ["C", 0.3333, 0.5, 0.4924], ["C", 0.5, 0.8333, 0.4924], ["C", 0.5, 0.3333, 0.4924], ["C", 0.6667, 0.6667, 0.4924], ["C", 0.8333, 0.0, 0.4924], ["C", 0.6667, 0.1667, 0.4924], ["C", 0.8333, 0.5, 0.4924], ["C", 0.0, 0.8333, 0.4924], ["C", 0.0, 0.3333, 0.4924], ["Si", 0.1667, 0.6667, 0.4496], ["Si", 0.3333, 0.0, 0.4496], ["Si", 0.1667, 0.1667, 0.4496], ["Si", 0.3333, 0.5, 0.4496], ["Si", 0.5, 0.8333, 0.4496], ["Si", 0.5, 0.3333, 0.4496], ["Si", 0.6667, 0.6667, 0.4496], ["Si", 0.8333, 0.0, 0.4496], ["Si", 0.6667, 0.1667, 0.4496], ["Si", 0.8333, 0.5, 0.4496], ["Si", 0.0, 0.8333, 0.4496], ["Si", 0.0, 0.3333, 0.4496], ["C", 1.0, 0.5, 0.4355], ["C", 0.1667, 0.8333, 0.4355], ["C", 0.0, 0.0, 0.4355], ["C", 0.1667, 0.3333, 0.4355], ["C", 0.3333, 0.6667, 0.4355], ["C", 0.3333, 0.1667, 0.4355], ["C", 0.5, 0.5, 0.4355], ["C", 0.6667, 0.8333, 0.4355], ["C", 0.5, 1.0, 0.4355], ["C", 0.6667, 0.3333, 0.4355], ["C", 0.8333, 0.6667, 0.4355], ["C", 0.8333, 0.1667, 0.4355], ["Si", 1.0, 0.5, 0.3926], ["Si", 0.1667, 0.8333, 0.3926], ["Si", 0.0, 0.0, 0.3926], ["Si", 0.1667, 0.3333, 0.3926], ["Si", 0.3333, 0.6667, 0.3926], ["Si", 0.3333, 0.1667, 0.3926], ["Si", 0.5, 0.5, 0.3926], ["Si", 0.6667, 0.8333, 0.3926], ["Si", 0.5, 1.0, 0.3926], ["Si", 0.6667, 0.3333, 0.3926], ["Si", 0.8333, 0.6667, 0.3926], ["Si", 0.8333, 0.1667, 0.3926], ["C", 0.1667, 0.6667, 0.3783], ["C", 0.3333, 0.0, 0.3783], ["C", 0.1667, 0.1667, 0.3783], ["C", 0.3333, 0.5, 0.3783], ["C", 0.5, 0.8333, 0.3783], ["C", 0.5, 0.3333, 0.3783], ["C", 0.6667, 0.6667, 0.3783], ["C", 0.8333, 0.0, 0.3783], ["C", 0.6667, 0.1667, 0.3783], ["C", 0.8333, 0.5, 0.3783], ["C", 0.0, 0.8333, 0.3783], ["C", 0.0, 0.3333, 0.3783], ["H", 0.1667, 0.6667, 0.3541], ["H", 0.3333, 0.0, 0.3541], ["H", 0.1667, 0.1667, 0.3541], ["H", 0.3333, 0.5, 0.3541], ["H", 0.5, 0.8333, 0.3541], ["H", 0.5, 0.3333, 0.3541], ["H", 0.6667, 0.6667, 0.3541], ["H", 0.8333, 0.0, 0.3541], ["H", 0.6667, 0.1667, 0.3541], ["H", 0.8333, 0.5, 0.3541], ["H", 0.0, 0.8333, 0.3541], ["H", 0.0, 0.3333, 0.3541], ["Si", 0.0009, 0.5043, 0.9998], ["Si", 0.1648, 0.8367, 0.999], ["Si", 0.9992, 0.0015, 0.9987], ["Si", 0.164, 0.3342, 0.999], ["Si", 0.331, 0.6723, 0.9983], ["Si", 0.3306, 0.1709, 0.9982], ["Si", 0.496, 0.5028, 0.0005], ["Si", 0.6657, 0.8368, 0.9991], ["Si", 0.4973, 0.0028, 0.9995], ["Si", 0.6683, 0.3365, 0.0004], ["Si", 0.8327, 0.6706, 0.9999], ["Si", 0.8329, 0.1712, 0.9996], ["C", 0.1662, 0.6705, 0.0138], ["C", 0.3322, 0.0042, 0.0133], ["C", 0.1642, 0.1679, 0.0138], ["C", 0.3303, 0.5035, 0.0134], ["C", 0.4995, 0.8365, 0.0136], ["C", 0.4999, 0.3366, 0.0135], ["C", 0.6649, 0.6697, 0.0137], ["C", 0.8323, 0.0031, 0.0131], ["C", 0.6654, 0.1686, 0.0139], ["C", 0.8335, 0.504, 0.0142], ["C", 0.9984, 0.8353, 0.0139], ["C", 0.9988, 0.3357, 0.0138], ["Si", 0.1668, 0.6674, 0.0567], ["Si", 0.333, 0.0008, 0.0565], ["Si", 0.1662, 0.1666, 0.0565], ["Si", 0.3325, 0.5007, 0.0566], ["Si", 0.4999, 0.8337, 0.0566], ["Si", 0.4997, 0.3336, 0.0567], ["Si", 0.6664, 0.6674, 0.0569], ["Si", 0.8333, 0.0007, 0.0566], ["Si", 0.6664, 0.1668, 0.057], ["Si", 0.8336, 0.501, 0.057], ["Si", 0.9999, 0.8337, 0.0567], ["Si", 0.9999, 0.3335, 0.0568], ["C", 0.1667, 0.5, 0.0712], ["C", 0.3333, 0.8333, 0.0712], ["C", 0.1667, 1.0, 0.0712], ["C", 0.3333, 0.3333, 0.0712], ["C", 0.5, 0.6667, 0.0712], ["C", 0.5, 0.1667, 0.0712], ["C", 0.6667, 0.5, 0.0712], ["C", 0.8333, 0.8333, 0.0712], ["C", 0.6667, 1.0, 0.0712], ["C", 0.8333, 0.3333, 0.0712], ["C", 0.0, 0.6667, 0.0712], ["C", 0.0, 0.1667, 0.0712], ["Si", 0.1667, 0.5, 0.1141], ["Si", 0.3333, 0.8333, 0.1141], ["Si", 0.1667, 1.0, 0.1141], ["Si", 0.3333, 0.3333, 0.1141], ["Si", 0.5, 0.6667, 0.1141], ["Si", 0.5, 0.1667, 0.1141], ["Si", 0.6667, 0.5, 0.1141], ["Si", 0.8333, 0.8333, 0.1141], ["Si", 0.6667, 1.0, 0.1141], ["Si", 0.8333, 0.3333, 0.1141], ["Si", 0.0, 0.6667, 0.1141], ["Si", 0.0, 0.1667, 0.1141], ["C", 0.1667, 0.6667, 0.1284], ["C", 0.3333, 0.0, 0.1284], ["C", 0.1667, 0.1667, 0.1284], ["C", 0.3333, 0.5, 0.1284], ["C", 0.5, 0.8333, 0.1284], ["C", 0.5, 0.3333, 0.1284], ["C", 0.6667, 0.6667, 0.1284], ["C", 0.8333, 0.0, 0.1284], ["C", 0.6667, 0.1667, 0.1284], ["C", 0.8333, 0.5, 0.1284], ["C", 0.0, 0.8333, 0.1284], ["C", 0.0, 0.3333, 0.1284], ["Si", 0.1667, 0.6667, 0.1711], ["Si", 0.3333, 0.0, 0.1711], ["Si", 0.1667, 0.1667, 0.1711], ["Si", 0.3333, 0.5, 0.1711], ["Si", 0.5, 0.8333, 0.1711], ["Si", 0.5, 0.3333, 0.1711], ["Si", 0.6667, 0.6667, 0.1711], ["Si", 0.8333, 0.0, 0.1711], ["Si", 0.6667, 0.1667, 0.1711], ["Si", 0.8333, 0.5, 0.1711], ["Si", 0.0, 0.8333, 0.1711], ["Si", 0.0, 0.3333, 0.1711], ["C", 1.0, 0.5, 0.1852], ["C", 0.1667, 0.8333, 0.1852], ["C", 0.0, 0.0, 0.1852], ["C", 0.1667, 0.3333, 0.1852], ["C", 0.3333, 0.6667, 0.1852], ["C", 0.3333, 0.1667, 0.1852], ["C", 0.5, 0.5, 0.1852], ["C", 0.6667, 0.8333, 0.1852], ["C", 0.5, 1.0, 0.1852], ["C", 0.6667, 0.3333, 0.1852], ["C", 0.8333, 0.6667, 0.1852], ["C", 0.8333, 0.1667, 0.1852], ["Si", 1.0, 0.5, 0.2281], ["Si", 0.1667, 0.8333, 0.2281], ["Si", 0.0, 0.0, 0.2281], ["Si", 0.1667, 0.3333, 0.2281], ["Si", 0.3333, 0.6667, 0.2281], ["Si", 0.3333, 0.1667, 0.2281], ["Si", 0.5, 0.5, 0.2281], ["Si", 0.6667, 0.8333, 0.2281], ["Si", 0.5, 1.0, 0.2281], ["Si", 0.6667, 0.3333, 0.2281], ["Si", 0.8333, 0.6667, 0.2281], ["Si", 0.8333, 0.1667, 0.2281], ["C", 0.1667, 0.6667, 0.2424], ["C", 0.3333, 0.0, 0.2424], ["C", 0.1667, 0.1667, 0.2424], ["C", 0.3333, 0.5, 0.2424], ["C", 0.5, 0.8333, 0.2424], ["C", 0.5, 0.3333, 0.2424], ["C", 0.6667, 0.6667, 0.2424], ["C", 0.8333, 0.0, 0.2424], ["C", 0.6667, 0.1667, 0.2424], ["C", 0.8333, 0.5, 0.2424], ["C", 0.0, 0.8333, 0.2424], ["C", 0.0, 0.3333, 0.2424], ["H", 0.1667, 0.6667, 0.2667], ["H", 0.3333, 0.0, 0.2667], ["H", 0.1667, 0.1667, 0.2667], ["H", 0.3333, 0.5, 0.2667], ["H", 0.5, 0.8333, 0.2667], ["H", 0.5, 0.3333, 0.2667], ["H", 0.6667, 0.6667, 0.2667], ["H", 0.8333, 0.0, 0.2667], ["H", 0.6667, 0.1667, 0.2667], ["H", 0.8333, 0.5, 0.2667], ["H", 0.0, 0.8333, 0.2667], ["H", 0.0, 0.3333, 0.2667], ["Lu", 0.3256, 0.9927, 0.6838], ["O", 0.1659, 0.8403, 0.9624], ["Hf", 0.6521, 0.4881, 0.9371], ["O", 0.329, 0.1866, 0.9618], ["O", 0.0028, 0.5051, 0.659], ["O", 0.3118, 0.4821, 0.9072], ["Hf", 0.0132, 0.7033, 0.8083], ["O", 0.9402, 0.2744, 0.7745], ["O", 0.2426, 0.5361, 0.7612], ["O", 0.8836, 0.4894, 0.7852], ["O", 0.0324, 0.0931, 0.844], ["O", 0.7327, 0.9575, 0.7137], ["O", 0.488, 0.8528, 0.9115], ["O", 0.8425, 0.23, 0.841], ["O", 0.176, 0.7093, 0.9015], ["Lu", 0.196, 0.2042, 0.687], ["O", 0.5906, 0.2032, 0.7937], ["O", 0.483, 0.3498, 0.9118], ["O", 0.7119, 0.9113, 0.8188], ["O", 0.6743, 0.3452, 0.6589], ["Lu", 0.1626, 0.0059, 0.87], ["O", 0.494, 0.5057, 0.9625], ["O", 0.2868, 0.3904, 0.712], ["O", 0.9887, 0.987, 0.9619], ["O", 0.0069, 0.8429, 0.7088], ["Lu", 0.5291, 0.2144, 0.8857], ["O", 0.6671, 0.3886, 0.8525], ["Hf", 0.2765, 0.2954, 0.9304], ["O", 0.1792, 0.8833, 0.8268], ["O", 0.1457, 0.6563, 0.7154], ["Hf", 0.873, 0.1376, 0.7377], ["O", 0.9962, 0.4979, 0.963], ["O", 0.838, 0.707, 0.8269], ["O", 0.2849, 0.1048, 0.7167], ["O", 0.8199, 0.6709, 0.9621], ["O", 0.9993, 0.3577, 0.9001], ["Lu", 0.4847, 0.7567, 0.8166], ["Lu", 0.184, 0.5477, 0.8792], ["Lu", 0.2172, 0.5176, 0.691], ["O", 0.6887, 0.6867, 0.7085], ["O", 0.8071, 0.9782, 0.9095], ["O", 0.6682, 0.8402, 0.961], ["O", 0.0012, 0.0056, 0.6572], ["O", 0.138, 0.6964, 0.7723], ["O", 0.689, 0.8464, 0.6571], ["O", 0.3852, 0.1398, 0.8473], ["O", 0.8325, 0.1837, 0.6574], ["O", 0.3311, 0.0217, 0.9027], ["Hf", 0.6584, 0.0088, 0.9335], ["O", 0.3044, 0.0875, 0.7747], ["O", 0.1586, 0.8217, 0.657], ["Lu", 0.8267, 0.6126, 0.871], ["O", 0.6953, 0.1769, 0.9078], ["O", 0.5413, 0.3884, 0.7274], ["Hf", 0.3243, 0.7635, 0.7508], ["O", 0.5101, 0.4948, 0.6576], ["Lu", 0.4738, 0.6596, 0.9298], ["Hf", 0.8492, 0.8838, 0.691], ["O", 0.3521, 0.6827, 0.6579], ["Hf", 0.6434, 0.5022, 0.6907], ["Lu", 0.9009, 0.112, 0.8124], ["Hf", 0.8687, 0.8458, 0.9298], ["Lu", 0.5066, 0.1847, 0.7461], ["Hf", 0.8192, 0.3169, 0.6874], ["O", 0.9699, 0.8296, 0.8935], ["Hf", 0.3795, 0.0388, 0.8102], ["O", 0.3368, 0.6887, 0.9614], ["O", 0.1667, 0.348, 0.6563], ["Hf", 0.0328, 0.4796, 0.7579], ["O", 0.8231, 0.1759, 0.9616], ["O", 0.9586, 0.5503, 0.8428], ["O", 0.9648, 0.8002, 0.7734], ["O", 0.798, 0.4745, 0.9101], ["O", 0.4986, 0.0003, 0.962], ["O", 0.4165, 0.6857, 0.7192], ["Lu", 0.5359, 0.8583, 0.6891], ["O", 0.0055, 0.087, 0.7142], ["Lu", 0.0956, 0.9913, 0.75], ["Lu", 0.4385, 0.525, 0.7445], ["O", 0.4202, 0.9403, 0.7215], ["Hf", 0.3006, 0.8568, 0.9293], ["Lu", 0.9495, 0.1554, 0.882], ["Lu", 0.7738, 0.7894, 0.7907], ["O", 0.8391, 0.676, 0.6587], ["O", 0.992, 0.3552, 0.716], ["O", 0.9065, 0.014, 0.7686], ["O", 0.6836, 0.3454, 0.9629], ["O", 0.7075, 0.1951, 0.7222], ["O", 0.1642, 0.3313, 0.9622], ["Hf", 0.0066, 0.6783, 0.6887], ["O", 0.8321, 0.5036, 0.7054], ["O", 0.5004, 0.9996, 0.6575], ["O", 0.5491, 0.6601, 0.7819], ["O", 0.4235, 0.8826, 0.7885], ["Hf", 0.8715, 0.3585, 0.9322], ["O", 0.3321, 0.162, 0.6561], ["Hf", 0.777, 0.3544, 0.8219], ["O", 0.1378, 0.1577, 0.901], ["O", 0.6823, 0.6614, 0.911], ["O", 0.317, 0.6244, 0.8423]]}, "structure_after_r2scan": {"lattice_angstrom": [[9.228, 5.328, 0.0], [-9.228, 5.328, 0.0], [0.0, 0.0, 44.146]], "sites_fractional": [["Si", 0.0015, 0.4975, 0.6212], ["Si", 0.1645, 0.828, 0.6197], ["Si", 0.001, 0.9999, 0.6207], ["Si", 0.1673, 0.3346, 0.6201], ["Si", 0.3383, 0.668, 0.6213], ["Si", 0.334, 0.1652, 0.6198], ["Si", 0.5006, 0.4974, 0.6213], ["Si", 0.6717, 0.8332, 0.6204], ["Si", 0.5022, 0.9992, 0.6206], ["Si", 0.6664, 0.3317, 0.6212], ["Si", 0.8336, 0.6663, 0.6212], ["Si", 0.834, 0.1661, 0.6208], ["C", 0.1681, 0.6638, 0.6069], ["C", 0.3329, 0.9965, 0.6068], ["C", 0.1674, 0.1667, 0.6066], ["C", 0.3358, 0.5006, 0.6068], ["C", 0.504, 0.8339, 0.6068], ["C", 0.5011, 0.3317, 0.6066], ["C", 0.6677, 0.665, 0.6068], ["C", 0.8354, 0.0008, 0.6065], ["C", 0.6671, 0.1665, 0.6068], ["C", 0.8346, 0.4996, 0.6076], ["C", 0.9998, 0.832, 0.6067], ["C", 0.9998, 0.3326, 0.6064], ["Si", 0.1668, 0.6656, 0.5638], ["Si", 0.3332, 0.9992, 0.5637], ["Si", 0.1665, 0.1666, 0.5637], ["Si", 0.334, 0.5003, 0.5639], ["Si", 0.5008, 0.8333, 0.5639], ["Si", 0.5003, 0.3331, 0.5638], ["Si", 0.6667, 0.6662, 0.5639], ["Si", 0.8337, 0.0004, 0.5637], ["Si", 0.6665, 0.1666, 0.5639], ["Si", 0.8335, 0.4999, 0.5641], ["Si", 0.9995, 0.8329, 0.5637], ["Si", 0.9997, 0.3333, 0.5637], ["C", 0.1667, 0.5, 0.5496], ["C", 0.3333, 0.8333, 0.5496], ["C", 0.1667, 1.0, 0.5496], ["C", 0.3333, 0.3333, 0.5496], ["C", 0.5, 0.6667, 0.5496], ["C", 0.5, 0.1667, 0.5496], ["C", 0.6667, 0.5, 0.5496], ["C", 0.8333, 0.8333, 0.5496], ["C", 0.6667, 1.0, 0.5496], ["C", 0.8333, 0.3333, 0.5496], ["C", 0.0, 0.6667, 0.5496], ["C", 0.0, 0.1667, 0.5496], ["Si", 0.1667, 0.5, 0.5067], ["Si", 0.3333, 0.8333, 0.5067], ["Si", 0.1667, 1.0, 0.5067], ["Si", 0.3333, 0.3333, 0.5067], ["Si", 0.5, 0.6667, 0.5067], ["Si", 0.5, 0.1667, 0.5067], ["Si", 0.6667, 0.5, 0.5067], ["Si", 0.8333, 0.8333, 0.5067], ["Si", 0.6667, 1.0, 0.5067], ["Si", 0.8333, 0.3333, 0.5067], ["Si", 0.0, 0.6667, 0.5067], ["Si", 0.0, 0.1667, 0.5067], ["C", 0.1667, 0.6667, 0.4924], ["C", 0.3333, 0.0, 0.4924], ["C", 0.1667, 0.1667, 0.4924], ["C", 0.3333, 0.5, 0.4924], ["C", 0.5, 0.8333, 0.4924], ["C", 0.5, 0.3333, 0.4924], ["C", 0.6667, 0.6667, 0.4924], ["C", 0.8333, 0.0, 0.4924], ["C", 0.6667, 0.1667, 0.4924], ["C", 0.8333, 0.5, 0.4924], ["C", 0.0, 0.8333, 0.4924], ["C", 0.0, 0.3333, 0.4924], ["Si", 0.1667, 0.6667, 0.4496], ["Si", 0.3333, 0.0, 0.4496], ["Si", 0.1667, 0.1667, 0.4496], ["Si", 0.3333, 0.5, 0.4496], ["Si", 0.5, 0.8333, 0.4496], ["Si", 0.5, 0.3333, 0.4496], ["Si", 0.6667, 0.6667, 0.4496], ["Si", 0.8333, 0.0, 0.4496], ["Si", 0.6667, 0.1667, 0.4496], ["Si", 0.8333, 0.5, 0.4496], ["Si", 0.0, 0.8333, 0.4496], ["Si", 0.0, 0.3333, 0.4496], ["C", 1.0, 0.5, 0.4355], ["C", 0.1667, 0.8333, 0.4355], ["C", 0.0, 0.0, 0.4355], ["C", 0.1667, 0.3333, 0.4355], ["C", 0.3333, 0.6667, 0.4355], ["C", 0.3333, 0.1667, 0.4355], ["C", 0.5, 0.5, 0.4355], ["C", 0.6667, 0.8333, 0.4355], ["C", 0.5, 1.0, 0.4355], ["C", 0.6667, 0.3333, 0.4355], ["C", 0.8333, 0.6667, 0.4355], ["C", 0.8333, 0.1667, 0.4355], ["Si", 1.0, 0.5, 0.3926], ["Si", 0.1667, 0.8333, 0.3926], ["Si", 0.0, 0.0, 0.3926], ["Si", 0.1667, 0.3333, 0.3926], ["Si", 0.3333, 0.6667, 0.3926], ["Si", 0.3333, 0.1667, 0.3926], ["Si", 0.5, 0.5, 0.3926], ["Si", 0.6667, 0.8333, 0.3926], ["Si", 0.5, 1.0, 0.3926], ["Si", 0.6667, 0.3333, 0.3926], ["Si", 0.8333, 0.6667, 0.3926], ["Si", 0.8333, 0.1667, 0.3926], ["C", 0.1667, 0.6667, 0.3783], ["C", 0.3333, 0.0, 0.3783], ["C", 0.1667, 0.1667, 0.3783], ["C", 0.3333, 0.5, 0.3783], ["C", 0.5, 0.8333, 0.3783], ["C", 0.5, 0.3333, 0.3783], ["C", 0.6667, 0.6667, 0.3783], ["C", 0.8333, 0.0, 0.3783], ["C", 0.6667, 0.1667, 0.3783], ["C", 0.8333, 0.5, 0.3783], ["C", 0.0, 0.8333, 0.3783], ["C", 0.0, 0.3333, 0.3783], ["H", 0.1667, 0.6667, 0.3541], ["H", 0.3333, 0.0, 0.3541], ["H", 0.1667, 0.1667, 0.3541], ["H", 0.3333, 0.5, 0.3541], ["H", 0.5, 0.8333, 0.3541], ["H", 0.5, 0.3333, 0.3541], ["H", 0.6667, 0.6667, 0.3541], ["H", 0.8333, 0.0, 0.3541], ["H", 0.6667, 0.1667, 0.3541], ["H", 0.8333, 0.5, 0.3541], ["H", 0.0, 0.8333, 0.3541], ["H", 0.0, 0.3333, 0.3541], ["Si", 0.0001, 0.5008, 0.0003], ["Si", 0.1646, 0.8337, 0.9996], ["Si", 0.9984, 0.9983, 0.9993], ["Si", 0.1635, 0.3308, 0.9994], ["Si", 0.3308, 0.6689, 0.9989], ["Si", 0.3301, 0.1681, 0.9988], ["Si", 0.4957, 0.4998, 0.001], ["Si", 0.6651, 0.8335, 0.9998], ["Si", 0.4965, 0.9995, 0.0001], ["Si", 0.6675, 0.3334, 0.0011], ["Si", 0.8321, 0.6672, 0.0005], ["Si", 0.832, 0.1676, 0.0004], ["C", 0.1656, 0.6675, 0.014], ["C", 0.3317, 0.0016, 0.0136], ["C", 0.1637, 0.1651, 0.0141], ["C", 0.3299, 0.5006, 0.0136], ["C", 0.499, 0.8336, 0.014], ["C", 0.4994, 0.334, 0.0138], ["C", 0.6645, 0.6669, 0.0141], ["C", 0.832, 0.0003, 0.0135], ["C", 0.6646, 0.1657, 0.0143], ["C", 0.8332, 0.5014, 0.0145], ["C", 0.9982, 0.8327, 0.0142], ["C", 0.9986, 0.3329, 0.0141], ["Si", 0.1666, 0.6667, 0.0567], ["Si", 0.3329, 0.0004, 0.0565], ["Si", 0.1659, 0.1659, 0.0566], ["Si", 0.3324, 0.5001, 0.0566], ["Si", 0.4997, 0.8331, 0.0567], ["Si", 0.4997, 0.3331, 0.0568], ["Si", 0.6662, 0.6668, 0.057], ["Si", 0.8332, 0.0002, 0.0566], ["Si", 0.6661, 0.1662, 0.057], ["Si", 0.8336, 0.5006, 0.0571], ["Si", 0.9999, 0.8331, 0.0568], ["Si", 0.9999, 0.3329, 0.0568], ["C", 0.1667, 0.5, 0.0712], ["C", 0.3333, 0.8333, 0.0712], ["C", 0.1667, 1.0, 0.0712], ["C", 0.3333, 0.3333, 0.0712], ["C", 0.5, 0.6667, 0.0712], ["C", 0.5, 0.1667, 0.0712], ["C", 0.6667, 0.5, 0.0712], ["C", 0.8333, 0.8333, 0.0712], ["C", 0.6667, 1.0, 0.0712], ["C", 0.8333, 0.3333, 0.0712], ["C", 0.0, 0.6667, 0.0712], ["C", 0.0, 0.1667, 0.0712], ["Si", 0.1667, 0.5, 0.1141], ["Si", 0.3333, 0.8333, 0.1141], ["Si", 0.1667, 1.0, 0.1141], ["Si", 0.3333, 0.3333, 0.1141], ["Si", 0.5, 0.6667, 0.1141], ["Si", 0.5, 0.1667, 0.1141], ["Si", 0.6667, 0.5, 0.1141], ["Si", 0.8333, 0.8333, 0.1141], ["Si", 0.6667, 1.0, 0.1141], ["Si", 0.8333, 0.3333, 0.1141], ["Si", 0.0, 0.6667, 0.1141], ["Si", 0.0, 0.1667, 0.1141], ["C", 0.1667, 0.6667, 0.1284], ["C", 0.3333, 0.0, 0.1284], ["C", 0.1667, 0.1667, 0.1284], ["C", 0.3333, 0.5, 0.1284], ["C", 0.5, 0.8333, 0.1284], ["C", 0.5, 0.3333, 0.1284], ["C", 0.6667, 0.6667, 0.1284], ["C", 0.8333, 0.0, 0.1284], ["C", 0.6667, 0.1667, 0.1284], ["C", 0.8333, 0.5, 0.1284], ["C", 0.0, 0.8333, 0.1284], ["C", 0.0, 0.3333, 0.1284], ["Si", 0.1667, 0.6667, 0.1711], ["Si", 0.3333, 0.0, 0.1711], ["Si", 0.1667, 0.1667, 0.1711], ["Si", 0.3333, 0.5, 0.1711], ["Si", 0.5, 0.8333, 0.1711], ["Si", 0.5, 0.3333, 0.1711], ["Si", 0.6667, 0.6667, 0.1711], ["Si", 0.8333, 0.0, 0.1711], ["Si", 0.6667, 0.1667, 0.1711], ["Si", 0.8333, 0.5, 0.1711], ["Si", 0.0, 0.8333, 0.1711], ["Si", 0.0, 0.3333, 0.1711], ["C", 1.0, 0.5, 0.1852], ["C", 0.1667, 0.8333, 0.1852], ["C", 0.0, 0.0, 0.1852], ["C", 0.1667, 0.3333, 0.1852], ["C", 0.3333, 0.6667, 0.1852], ["C", 0.3333, 0.1667, 0.1852], ["C", 0.5, 0.5, 0.1852], ["C", 0.6667, 0.8333, 0.1852], ["C", 0.5, 1.0, 0.1852], ["C", 0.6667, 0.3333, 0.1852], ["C", 0.8333, 0.6667, 0.1852], ["C", 0.8333, 0.1667, 0.1852], ["Si", 1.0, 0.5, 0.2281], ["Si", 0.1667, 0.8333, 0.2281], ["Si", 0.0, 0.0, 0.2281], ["Si", 0.1667, 0.3333, 0.2281], ["Si", 0.3333, 0.6667, 0.2281], ["Si", 0.3333, 0.1667, 0.2281], ["Si", 0.5, 0.5, 0.2281], ["Si", 0.6667, 0.8333, 0.2281], ["Si", 0.5, 1.0, 0.2281], ["Si", 0.6667, 0.3333, 0.2281], ["Si", 0.8333, 0.6667, 0.2281], ["Si", 0.8333, 0.1667, 0.2281], ["C", 0.1667, 0.6667, 0.2424], ["C", 0.3333, 0.0, 0.2424], ["C", 0.1667, 0.1667, 0.2424], ["C", 0.3333, 0.5, 0.2424], ["C", 0.5, 0.8333, 0.2424], ["C", 0.5, 0.3333, 0.2424], ["C", 0.6667, 0.6667, 0.2424], ["C", 0.8333, 0.0, 0.2424], ["C", 0.6667, 0.1667, 0.2424], ["C", 0.8333, 0.5, 0.2424], ["C", 0.0, 0.8333, 0.2424], ["C", 0.0, 0.3333, 0.2424], ["H", 0.1667, 0.6667, 0.2667], ["H", 0.3333, 0.0, 0.2667], ["H", 0.1667, 0.1667, 0.2667], ["H", 0.3333, 0.5, 0.2667], ["H", 0.5, 0.8333, 0.2667], ["H", 0.5, 0.3333, 0.2667], ["H", 0.6667, 0.6667, 0.2667], ["H", 0.8333, 0.0, 0.2667], ["H", 0.6667, 0.1667, 0.2667], ["H", 0.8333, 0.5, 0.2667], ["H", 0.0, 0.8333, 0.2667], ["H", 0.0, 0.3333, 0.2667], ["Lu", 0.3212, 0.9843, 0.6837], ["O", 0.1664, 0.835, 0.963], ["Hf", 0.6511, 0.482, 0.9375], ["O", 0.3272, 0.1824, 0.9624], ["O", 0.0014, 0.4964, 0.6595], ["O", 0.3055, 0.4738, 0.908], ["Hf", 0.0186, 0.6845, 0.8097], ["O", 0.9484, 0.257, 0.7746], ["O", 0.2501, 0.5264, 0.7612], ["O", 0.8904, 0.4709, 0.7871], ["O", 0.0296, 0.074, 0.8443], ["O", 0.7267, 0.9387, 0.7143], ["O", 0.4862, 0.8449, 0.9124], ["O", 0.8384, 0.2076, 0.8411], ["O", 0.168, 0.6944, 0.9032], ["Lu", 0.1899, 0.1929, 0.6874], ["O", 0.5908, 0.1877, 0.7945], ["O", 0.481, 0.3411, 0.9125], ["O", 0.7107, 0.8833, 0.8192], ["O", 0.6725, 0.3369, 0.6592], ["Lu", 0.1632, 0.9937, 0.871], ["O", 0.4941, 0.5012, 0.963], ["O", 0.2809, 0.3781, 0.7129], ["O", 0.9868, 0.9809, 0.9625], ["O", 0.0006, 0.8271, 0.7098], ["Lu", 0.5269, 0.2042, 0.8869], ["O", 0.6754, 0.3748, 0.8538], ["Hf", 0.2737, 0.2879, 0.9307], ["O", 0.1817, 0.8644, 0.8287], ["O", 0.1401, 0.6415, 0.7165], ["Hf", 0.8685, 0.1207, 0.7378], ["O", 0.9939, 0.4908, 0.9636], ["O", 0.8388, 0.6815, 0.8272], ["O", 0.2809, 0.0943, 0.7174], ["O", 0.8187, 0.6649, 0.9628], ["O", 0.9956, 0.3427, 0.9013], ["Lu", 0.4821, 0.7302, 0.816], ["Lu", 0.171, 0.5348, 0.8788], ["Lu", 0.2155, 0.5081, 0.691], ["O", 0.6827, 0.6687, 0.7101], ["O", 0.8082, 0.9728, 0.9107], ["O", 0.6673, 0.835, 0.9617], ["O", 0.9988, 0.9977, 0.6579], ["O", 0.1426, 0.6778, 0.7744], ["O", 0.6857, 0.837, 0.6576], ["O", 0.3881, 0.1228, 0.8475], ["O", 0.8299, 0.1738, 0.6579], ["O", 0.3293, 0.0114, 0.9038], ["Hf", 0.6561, 0.0007, 0.9344], ["O", 0.3004, 0.0658, 0.7755], ["O", 0.1545, 0.8137, 0.6575], ["Lu", 0.8407, 0.6022, 0.8724], ["O", 0.6901, 0.1695, 0.9093], ["O", 0.5392, 0.3713, 0.7264], ["Hf", 0.3228, 0.7508, 0.7508], ["O", 0.5081, 0.4904, 0.658], ["Lu", 0.4718, 0.651, 0.9298], ["Hf", 0.8444, 0.8683, 0.691], ["O", 0.349, 0.6773, 0.6584], ["Hf", 0.6418, 0.4885, 0.69], ["Lu", 0.8969, 0.0874, 0.8126], ["Hf", 0.868, 0.8383, 0.9306], ["Lu", 0.5001, 0.1668, 0.7461], ["Hf", 0.8169, 0.3053, 0.6879], ["O", 0.9714, 0.8195, 0.8946], ["Hf", 0.3781, 0.0185, 0.8109], ["O", 0.3367, 0.6827, 0.9619], ["O", 0.1656, 0.3402, 0.6568], ["Hf", 0.038, 0.4629, 0.7586], ["O", 0.8205, 0.1689, 0.9625], ["O", 0.973, 0.5376, 0.8454], ["O", 0.9749, 0.7877, 0.7752], ["O", 0.7995, 0.4684, 0.9115], ["O", 0.4972, 0.9938, 0.9627], ["O", 0.4164, 0.6776, 0.7187], ["Lu", 0.5329, 0.8514, 0.6887], ["O", 0.001, 0.0728, 0.7147], ["Lu", 0.0921, 0.9761, 0.7504], ["Lu", 0.4495, 0.5196, 0.7423], ["O", 0.4162, 0.9316, 0.7219], ["Hf", 0.2984, 0.845, 0.9302], ["Lu", 0.949, 0.143, 0.8823], ["Lu", 0.7743, 0.763, 0.7909], ["O", 0.8362, 0.6688, 0.6595], ["O", 0.9884, 0.341, 0.7162], ["O", 0.8976, 0.9901, 0.7683], ["O", 0.6822, 0.3413, 0.9637], ["O", 0.7041, 0.1808, 0.7227], ["O", 0.1629, 0.3243, 0.9627], ["Hf", 0.0046, 0.6659, 0.689], ["O", 0.8296, 0.4924, 0.7056], ["O", 0.4994, 0.9963, 0.6581], ["O", 0.5484, 0.6276, 0.7829], ["O", 0.4257, 0.8638, 0.7888], ["Hf", 0.87, 0.3491, 0.9334], ["O", 0.3305, 0.1566, 0.6568], ["Hf", 0.7738, 0.3333, 0.8224], ["O", 0.1377, 0.1463, 0.9012], ["O", 0.6802, 0.656, 0.9123], ["O", 0.3181, 0.6134, 0.8438]]}, "definitions": "The barrier for holes is the channel's valence edge less the insulator's, and that for electrons is the insulator's conduction edge less the channel's. By our own rule, the glass's valence edge passes over one filled level for every 20 anions, which in oxides usually puts it 0.2 to 0.7 eV under the highest, and with nitrogen can put it further. Its conduction edge passes over up to as many empty levels that are spread over fewer than ten atoms.", "run_times": ["r²SCAN and HSE06 on the channel's crystal (8 atoms): 8 s on 16 vCPUs (Intel Xeon).", "melt, quench and vibrations of the glass with PET-MAD, 6 runs (99 atoms): 1,200 to 2,535 s each on 4 vCPUs (AMD EPYC, Intel Xeon).", "r²SCAN relaxation of the glass in the DFT code, 6 runs (99 atoms): 207 to 644 s each on 16 vCPUs (AMD EPYC, Intel Xeon).", "levels of the glass in the DFT code, once with HSE06 and twice with dielectric-dependent PBE0, 6 runs (99 atoms): 538 to 1,775 s each on 16 vCPUs (AMD EPYC, Intel Xeon).", "melt and quench of the insulator on the channel with PET-MAD, 10 runs (268 atoms): 843 to 1,823 s each on 16 vCPUs (AMD EPYC, Intel Xeon).", "r²SCAN relaxation of the stack in the DFT code, 10 runs (364 atoms): 290 to 634 s each on 16 vCPUs (Intel Xeon)."]}